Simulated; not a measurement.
{"formula": "VOF2", "space_group": "P1", "property": "band gap", "method": {"name": "HSE06, without phonons or spin–orbit coupling", "program": "dft", "known_error": "In our tests on seven magnetic oxides of Ti or V, HSE06's gap was 0.9 to 2.2 eV wider than the measured one."}, "notes": ["The least direct gap is taken within one spin.", "HSE06's band edges were sought on its k-mesh, at points where the ground state's bands lie at or near their edges, and where its own levels pointed to a narrower gap. So a place that symmetry doesn't fix is usually taken from those bands, and is only rough.", "Excitations within a partly filled d shell can absorb light far below this gap.", "Coordinates of k are in the reciprocal axes of the conventional cell.", "The remaining notes are on the crystal's structure and ground state.", "r²SCAN+U can choose the wrong magnetic order, or give one to a crystal that really has none.", "A U can give moments to a compound with one d electron that really has none, as it does the metal SrVO₃, and VO₂, whose ions really pair."], "caution": "The crystal's structure or ground state is in some doubt; see the notes after the results.", "values": {"band_gap_eV": 2.96, "gap_type": "indirect", "valence_top_at": "near k = (0.25, 0.29, 0.2)", "conduction_bottom_at": "near k = (0.01, 0.17, 0.35)", "least_direct_gap_eV": 2.99, "least_direct_gap_at": "near k = (0.01, 0.17, 0.35)", "sizes_of_the_largest_moments_within_atomic_spheres_μB": {"V": 0.77, "O": 0.13}}, "structure": {"cell": {"a": 5.095, "b": 5.305, "c": 11.574, "alpha": 100.88, "beta": 102.41, "gamma": 89.98}, "sites": [["V", "1a", 0, 0, 0], ["V", "1a", 0.1535, 0.1074, 0.3269], ["V", "1a", 0.333, 0.3304, 0.6684], ["V", "1a", 0.4857, 0.5057, 0.9936], ["V", "1a", 0.6562, 0.6468, 0.3332], ["V", "1a", 0.8189, 0.8352, 0.6609], ["O", "1a", 0.2581, 0.1921, 0.022], ["O", "1a", 0.3823, 0.8999, 0.3011], ["O", "1a", 0.5928, 0.5216, 0.6934], ["O", "1a", 0.6548, 0.7442, 0.9734], ["O", "1a", 0.908, 0.8548, 0.3536], ["O", "1a", 0.9842, 0.0745, 0.6392], ["F", "1a", 0.0621, 0.5691, 0.6233], ["F", "1a", 0.1841, 0.6952, 0.0374], ["F", "1a", 0.2712, 0.398, 0.8311], ["F", "1a", 0.3051, 0.205, 0.4981], ["F", "1a", 0.3279, 0.409, 0.3035], ["F", "1a", 0.5119, 0.0207, 0.7012], ["F", "1a", 0.6093, 0.7155, 0.4985], ["F", "1a", 0.6421, 0.5239, 0.163], ["F", "1a", 0.727, 0.2369, 0.9535], ["F", "1a", 0.8578, 0.3517, 0.3635], ["F", "1a", 0.944, 0.0681, 0.1633], ["F", "1a", 0.978, 0.8602, 0.8308]], "relaxed_in": "r²SCAN+U (U = 1 eV on V)", "starting_structure": "a calculated one from the Materials Project"}, "ground_state": {"method": "r²SCAN+U", "program": "dft", "energy_above_hull_meV_per_atom": 21, "band_gap_eV": 1.31, "magnetic_order": "ferrimagnetic", "kind_of_order_is_decided_in_this_method": false}, "notes_on_the_results": {"notes": ["Both edges belong to the majority spin.", "The remaining notes are on the crystal's structure and ground state.", "The crystal lies 21 meV per atom above another structure of this formula, one from our own calculations in space group Cc.", "The magnetic order is undecided, since the lowest states are too close to rank with confidence."]}, "run_times": {"this_property": ["HSE06 single point with band energies (24 atoms, 32 k-points, bands at 6 k-points, spin-polarised): 2.9 min on 16 vCPUs (Intel Xeon)."]}}